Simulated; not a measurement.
{"formula": "Sr3CrTa2O9", "space_group": "P-3m1", "property": "optical response and colour of a metal", "method": {"name": "r²SCAN+U (U = 1 eV on Cr)", "program": "dft", "known_error": "In our tests on 21 metals, its reflectance near 633 nm missed the measured one by 4 percentage points in the median, but by 19 to 28 in copper, TiN and AuAl₂, and in an earlier test by 38 in VN."}, "notes": ["The spectrum is that of independent particles, without local fields or spin–orbit coupling. The free electrons' damping isn't calculated, but taken as 0.1 eV. The transitions between bands are smeared by 0.1 eV, and their lifetimes, which would smooth peaks and dips, are left out.", "A reflectance is a flat surface's at normal incidence, and the colour is that of its mirror reflection in daylight. They and ε are means over polarisations. The film is free-standing and has that mean ε, and the sunlight is AM1.5G. The sphere is far smaller than the wavelength, and a value for a range is a mean over photon energy.", "These are the figures of the magnetic order that is given, and can change much with that order. The plasma energy and colour can be far off if the moments are false.", "The lowest plasmon is taken as the first energy at which ε₁ rises through zero with an ε₂ under 2, or under 5 if that zero is sharp. The strongest peak of energy loss can lie far higher.", "The remaining notes are on the crystal's structure and ground state.", "r²SCAN+U can choose the wrong magnetic order, or give one to a crystal that really has none."], "caution": "The crystal's structure or ground state is in some doubt; see the notes after the results.", "structure": {"cell": {"a": 5.618, "c": 6.896}, "sites": [["Sr", "1a", 0, 0, 0], ["Sr", "2d", "1/3", "2/3", 0.3406], ["Cr", "1b", 0, 0, 0.5], ["Ta", "2d", "1/3", "2/3", 0.8246], ["O", "3e", 0.5, 0, 0], ["O", "6i", 0.1659, 0.8341, 0.6661]], "relaxed_in": "r²SCAN+U (U = 1 eV on Cr)", "starting_structure": "a calculated one from the Alexandria database"}, "values": {"unscreened_plasma_energy_of_free_electrons_eV": 2.73, "least_unscreened_plasma_energy_over_polarisations_eV": 2.59, "polarisation_of_plasmon_and_onset": "none, as they are those of the mean ε", "lowest_plasmon_eV": 1.37, "interband_onset_eV": null, "width_of_clear_window_above_plasmon_eV": 2.32, "reflectance_percent": {"450 nm": 10, "550 nm": 9, "633 nm": 5, "650 nm": 5}, "permittivity_at_633_nm": {"ε1": 2.6, "ε2": 0.19}, "interband_ε2": {"0.5 eV": 1.4, "0.75 eV": 1.5, "1 eV": 0.86, "1.25 eV": 0.42, "1.5 eV": 0.22, "2 eV": 0.08, "3 eV": 0.1, "5 eV": 0.76}, "colour_CIELAB": {"L*": 35, "a*": -7, "b*": -7, "C*": 10}, "sunlight_absorbed_by_an_opaque_piece_percent": 73, "daylight_through_a_10_nm_film_percent": 96, "width_of_hyperbolic_range_eV": 0.0, "absorption_of_a_small_sphere_in_water_um2_per_um3": {"400 to 700 nm": 1.3, "700 to 1350 nm": 21}, "mean_interband_ε2_from_800_to_2500_nm": 0.89}, "ground_state": {"method": "r²SCAN+U", "program": "dft", "energy_above_hull_meV_per_atom": 46, "magnetic_order": "ferromagnetic"}, "notes_on_the_results": {"notes": ["The free electrons' plasma energy is 2.73 eV (2.8 across c and 2.6 along c). With the transitions between bands, the lowest plasmon lies at 1.37 eV, where the mean ε₁ rises through zero and ε₂, with the free electrons' part, is 0.58.", "Up to 8 eV, the mean ε₂ of the transitions between bands has local peaks of 0.54 at 2.6 eV, 3.0 at 3.9 eV and 7.5 at 6.5 eV. It is already over 1 at 0.3 eV, the lowest energy that is looked at, so no onset is given. But it falls under 1 higher up. Counting only energies below 5 eV, it stays there longest from 0.95 eV, and that stretch ends at 3.70 eV. It stays under 1 from the plasmon up to 3.70 eV, which is a clear window of 2.32 eV.", "Between 0.5 and 5 eV, a small sphere of it in water absorbs with its most prominent peak at 1.04 eV, where its cross-section for each volume is 86 μm² per μm³ and ε is −3.4 + 1.1i for the polarisation that absorbs most. The sphere's plasmon needs ε₁ near −3.5 and a small ε₂.", "The remaining notes are on the crystal's structure and ground state.", "The lowest calculated mixture of competing phases rests on the fitted energy of Cr, with which that metal's compounds are usually off by 0.1 eV for each of its atoms, and seldom by over 0.3. Alloys and other metal-rich compounds of Cr are left out in r²SCAN+U, and one of them might lower the mixture.", "The Cr ions lie on a symmetry axis and, by a rough count from the net moment, may have their d level partly filled. Uniform strains that split it led to no clearly lower state, but no run started from a Jahn–Teller distortion that alternates from ion to ion. So r²SCAN+U could have missed a gap that needs such a distortion, or an order of the orbitals or charges.", "The ground state's Fermi level lies about 0.9 eV above a gap of about 1.9 eV, with 1 electron between them for every 15 atoms.", "The crystal comes out as a metal with its U, which suits insulators: a U favours moments, and an order of charges or orbitals that would open a gap can be missed."]}, "run_times": {"this_property": ["r²SCAN+U single point with independent-particle optics (15 atoms, 525 k-points, 153 bands, k·p interpolation between the k-points, spin-polarised): 71 s on 16 vCPUs (AMD EPYC)."]}}